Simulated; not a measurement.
{"formula": "TlGe3TaO9", "space_group": "P-6c2", "property": "relaxed structure and formation energy", "method": {"name": "r²SCAN", "program": "our DFT code", "known_error": "On oxides and halides in our tests, it missed measured formation enthalpies by 0.07 eV per atom and volumes by 1% on average. Its competing phases and elements may have used any of our builds. Put on one zero, their energies agreed within 0.13 meV per atom in nine of ten, but about one magnetic run in fifty ended in another state."}, "notes": ["A learned potential took the relaxation's first steps, and DFT finished it. No distortion of lower symmetry was looked for, except any that an order of spins or orbitals brings, so the crystal may be unstable against one.", "The values with spin–orbit coupling rest on a further run, with no atom moved. All the others leave it out. In our tests on six compounds, our DFT code and VASP differed by 0.01 eV per atom on average in the coupling's effect on the formation energy.", "The hull is built from a list of measured and predicted phases of these elements, in the same method. Most of those were relaxed by a learned potential and then loosely by DFT, which in a few left the potential's cell as it was.", "In our tests the cohesive energies of 22 transition metals missed by 0.4 eV per atom on average, and a compound carries its elements' errors in proportion.", "Without spin–orbit coupling, which lowers free atoms of Tl, Pb, Bi and Po, the cohesive energy is too high.", "A label such as O1 counts that element's sites, in the structure's order.", "Our list of phases has no other structure of this formula, so none was compared.", "In a wide-gap oxide of Ti, V, Nb, Ta, Mo or W, the gap in r²SCAN is typically 0 to 15% below the measured edge of absorption, by our tests."], "structure": {"cell": {"a": 7.047, "c": 10.196}, "sites": [["Tl", "2a", 0, 0, 0], ["Ge", "6k", 0.4511, 0.0445, 0.25], ["Ta", "2c", "1/3", "2/3", 0], ["O", "6k", 0.4032, 0.2666, 0.25], ["O", "12l", 0.1063, 0.4333, 0.1102]], "relaxed_in": "r²SCAN", "before_relaxation": {"source": "a measured one from the Crystallography Open Database", "space_group": "P-6c2", "cell": {"a": 7.036, "c": 10.124}, "sites": [["Tl", "2a", 0, 0, 0], ["Ge", "6k", 0.4487, 0.0443, 0.25], ["Ta", "2c", "1/3", "2/3", 0], ["O", "6k", 0.4137, 0.2733, 0.25], ["O", "12l", 0.1067, 0.4313, 0.11]]}}, "values": {"formation_energy_eV_per_atom": -2.047, "energy_above_hull_meV_per_atom": 15, "cohesive_energy_eV_per_atom": 5.42, "band_gap_eV": 4.4, "gap_is_direct": false, "least_direct_gap_eV": 4.44, "density_g_per_cm3": 5.66, "volume_Å3_per_atom": 15.66, "magnetic_order": "none", "formation_energy_with_spin_orbit_eV_per_atom": -2.032, "band_gap_with_spin_orbit_eV": 4.32, "least_direct_gap_with_spin_orbit_eV": 4.35, "dimensions_of_bonding": 3, "is_polar": false, "nearest_neighbours_Å": {"Ge–O": 1.73, "Ta–O": 1.97, "Tl–O": 2.98}, "neighbours": {"Tl": "6 O at 2.98 Å", "Ge": "4 O (2 at 1.73 and 2 at 1.76 Å) [GeO₄ tetrahedron]", "Ta": "6 O at 1.97 Å [TaO₆ octahedron]", "O1": "2 Ge at 1.76 Å (129° apart)", "O2": "1 Ge at 1.73 Å, 1 Ta at 1.97 Å (Ge–O–Ta 139°) and 1 Tl at 2.98 Å"}, "shortest_distances_of_other_pairs_Å": {"Ge–Ge": 3.17, "Ge–Ta": 3.47, "Tl–Ge": 3.96}, "lowest_mixture_of_other_formulas": [{"formula": "TlGeTaO5", "space_group": "Pna2_1", "share_of_atoms": 0.571, "formation_energy_eV_per_atom": -2.246, "structure_is_by_analogy": true}, {"formula": "GeO2", "space_group": "P4_2/mnm", "share_of_atoms": 0.429, "formation_energy_eV_per_atom": -1.818, "structure_is_from": "the Materials Project"}], "energy_above_that_mixture_meV_per_atom": 15}, "measured": ["Measured at an unlisted temperature: a = 7.036 Å and c = 10.124 Å (Choisnet et al., Journal of Solid State Chemistry, 1972; COD 1001077). The relaxed volume is 1.0% larger. In the measured cell, the relaxed fractional coordinates put every atom within 0.07 Å of its measured place.", "Measured: volume 15.50 Å³/atom (diffraction)."], "notes_on_the_results": {"notes": ["Through its 6 O, Tl shares edges with 3 Ta, and corners with 6 Ge. Through its 4 O, Ge shares corners with 2 Tl, 2 Ge (Ge–O–Ge 129°) and 2 Ta. Through its 6 O, Ta shares edges with 3 Tl, and corners with 6 Ge.", "The formation energy is relative to hcp Tl, diamond Ge, bcc Ta and O₂ molecules.", "The relaxed crystal is itself among the listed phases, one from the Materials Project, and the Materials Project or the COD lists a sample in its space group.", "No moments survive from a start with parallel spins.", "The band gap is indirect, from K to Γ. The least direct gap lies at M."]}, "run_times": {"relaxation_and_ground_state": ["Our DFT code, r²SCAN single point, 2 runs (28 atoms): 13 s (18 k-points) and 31 s (48 k-points, spin-polarised) on 4 vCPUs (AMD EPYC).", "Our DFT code, r²SCAN relaxation, 2 runs (28 atoms): 16 s (48 k-points, 5 steps) and 16 s (108 k-points, 2 steps) on 16 vCPUs (AMD EPYC).", "Our DFT code, r²SCAN single point with band energies (28 atoms, 48 k-points, bands at 22 k-points): 13 s on 16 vCPUs (AMD EPYC).", "Our DFT code, r²SCAN single point with band energies (28 atoms, 48 k-points, bands at 12 k-points): 27 s on 4 vCPUs (AMD EPYC).", "Our DFT code, r²SCAN+SOC single point with band energies (28 atoms, 18 k-points, bands at 9 k-points): 25 s on 16 vCPUs (AMD EPYC).", "Together these used 23 vCPU-minutes."]}}